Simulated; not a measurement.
{"formula": "K2NpBr4Cl2", "space_group": "C2/m", "property": "effective masses", "method": {"name": "r²SCAN+rVV10 without spin–orbit coupling or phonons, as the bare bands' conductivity masses, averaged over each edge's carriers at 300 K", "program": "The DFT code and BoltzTraP2 26.3.1"}, "notes": ["A carrier's mass is the harmonic mean over directions.", "The distance to the next band is the least at one k-point, among the states within 0.1 eV of the edge.", "The masses are averaged over magnetic domains.", "The moments are held in their order, which a real crystal may have lost at 300 K. Another order, even of nearly the same energy, can halve or double a heavy mass.", "Values are capped at 50 mₑ. A heavier mass is only rough, and the interpolation's noise can make it far too light.", "In reality an actinide's 5f bands are much changed by spin–orbit coupling and by correlation, which are left out, so the figures for any edge that is made of them are only a rough guide.", "The remaining notes are on the crystal's structure and ground state.", "A partly filled 5f shell has several states in r²SCAN, and a calculation can end in one that is up to 0.1 eV per atom above the lowest, with another gap and another ranking of the magnetic orders.", "The ground state's moments on neptunium are the spins alone, without the orbital moments that spin–orbit coupling brings. The real moments on neptunium, and their order, may be quite different, or they may vanish.", "r²SCAN puts the filled 5f levels of neptunium too high and the empty ones too low, so the real gap may be much wider than r²SCAN's, as it was by 1.5 to 2 eV in our tests of three dioxides.", "With spin–orbit coupling a gap in r²SCAN+rVV10 is usually too narrow, so it needn't be nearer the real one than the gap without.", "r²SCAN+rVV10 can choose the wrong magnetic order, or give one to a crystal that really has none."], "caution": "Some of these results are doubtful; see the notes after them.", "values": {"electron_mass_mₑ": 37, "electron_masses_by_direction_mₑ": {"at 22° from the normal to the ab plane": 23, "along b": 44, "at 2° from [10−1]": "over 50"}, "electron_density_of_states_mass_mₑ": 14, "effective_density_of_conduction_states_at_300_K_per_cm3": 1.4e+21, "distance_to_the_next_conduction_band_of_its_spin_eV": 0.01, "hole_mass_mₑ": 19, "hole_masses_by_direction_mₑ": {"at 17° from the normal to the bc plane": 11, "along b": 27, "at 17° from c": 34}, "hole_density_of_states_mass_mₑ": 9.8, "effective_density_of_valence_states_at_300_K_per_cm3": 7.7e+20, "distance_to_the_next_valence_band_of_its_spin_eV": 0.0}, "structure": {"cell": {"a": 12.681, "b": 7.553, "c": 7.642, "beta": 127}, "sites": [["K", "4i", 0.2461, 0, 0.7533], ["Np", "2a", 0, 0, 0], ["Br", "8j", 0.0454, 0.2556, 0.2965], ["Cl", "4i", 0.2477, 0, 0.1636]], "relaxed_in": "r²SCAN+rVV10", "starting_structure": "a calculated one from the Alexandria database"}, "ground_state": {"method": "r²SCAN+rVV10", "program": "dft", "energy_above_hull_meV_per_atom": 15, "magnetic_order": "antiferromagnetic"}, "notes_on_the_results": {"notes": ["Electrons: 23.4 mₑ at 22° from the normal to the ab plane, 44.3 along b and 62 at 2° from [10−1], with a harmonic mean of 36.9. Their density-of-states mass, with all bands and valleys, is 14.3 mₑ. At the edge's own wavevector, the next band of its spin lies 0.07 eV higher. Among the states within 0.1 eV of the edge, that vertical distance falls to about 0.01 eV.", "The gap of these bands, 1.77 eV, is well under HSE06's, 3.34, so their edges may be other states than the real ones, or have other shapes.", "The magnetic cell is twice as large as the crystal's primitive cell. That folds the bands, so the next band can be the same one, brought from another wavevector."], "on_the_method": {"known_error": "We have no test on magnets or on bands as narrow as its electrons' and holes', whose masses depend strongly on the functional, and whose real carriers often hop as small polarons."}}, "run_times": {"this_property": ["r²SCAN+rVV10 single point with band energies, 4 runs (18 atoms, 64 k-points, spin-polarised): from 2.1 min (bands at 50 k-points) to 5.1 min (bands at 320 k-points) on 16 vCPUs, summing to 14 min.", "BoltzTraP2, band interpolation and Boltzmann transport (18 atoms, 14 bands, 262 irreducible k-points): 4 s on 4 vCPUs (AMD EPYC).", "Together these used 3.7 vCPU-hours."]}}